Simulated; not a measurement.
{"formula": "K3AgSn3Se8", "space_group": "P4/nbm", "property": "effective masses", "method": {"name": "r²SCAN+rVV10 without spin–orbit coupling or phonons, as the bare bands' conductivity masses, averaged over each edge's carriers at 300 K", "program": "The DFT code and BoltzTraP2 26.3.1", "known_error": "In our tests against HSE06 with spin–orbit coupling, r²SCAN's mean masses were 8% off for the electrons of 12 semiconductors and 13% off for the holes of nine, which were mostly too light."}, "notes": ["A carrier's mass is the harmonic mean over directions.", "The distance to the next band is the least at one k-point, among the states within 0.1 eV of the edge.", "Spin–orbit coupling on its heavy atoms can change the masses markedly.", "Coordinates of k are in the reciprocal axes of the conventional cell.", "The remaining notes are on the crystal's structure and ground state.", "r²SCAN+rVV10 puts Cu's and Ag's filled d levels too high, so such a compound's gap is typically 0.6 to 1.1 eV too narrow, and can close."], "values": {"electron_mass_mₑ": 0.57, "electron_masses_by_direction_mₑ": {"in the ab plane": 0.78, "along c": 0.37}, "electron_density_of_states_mass_mₑ": 0.7, "effective_density_of_conduction_states_at_300_K_per_cm3": 1.5e+19, "conduction_bottom_at": "Γ", "distance_to_the_next_conduction_band_eV": 0.0, "hole_mass_mₑ": 2.9, "hole_masses_by_direction_mₑ": {"in the ab plane": 2.1, "along c": 15}, "hole_density_of_states_mass_mₑ": 5.6, "effective_density_of_valence_states_at_300_K_per_cm3": 3.4e+20, "valence_top_at": "near k = (0.11, 0.1, 0.5)", "distance_to_the_next_valence_band_eV": 0.0}, "structure": {"origin_choice": 2, "cell": {"a": 8.066, "c": 13.462}, "sites": [["K", "2a", 0.25, 0.25, 0], ["K", "4g", 0.25, 0.25, 0.2707], ["Ag", "2c", 0.75, 0.25, 0], ["Sn", "2d", 0.75, 0.25, 0.5], ["Sn", "4h", 0.75, 0.25, 0.2397], ["Se", "8m", 0.0682, 0.9318, 0.1365], ["Se", "8m", 0.0826, 0.9174, 0.6252]], "relaxed_in": "r²SCAN+rVV10", "starting_structure": "a calculated one from the Materials Project"}, "ground_state": {"method": "r²SCAN+rVV10", "program": "dft", "energy_above_hull_meV_per_atom": 1, "magnetic_order": "none"}, "run_times": {"this_property": ["r²SCAN+rVV10 single point with band energies, 6 runs (30 atoms, 18 k-points): from 10 s (bands at 12 k-points) to 93 s (bands at 320 k-points) on 16 vCPUs (AMD EPYC), summing to 5.0 min.", "r²SCAN+rVV10 single point with band energies (30 atoms, 18 k-points, bands at 1 k-point): 34 s on 4 vCPUs (Intel Xeon).", "BoltzTraP2, band interpolation and Boltzmann transport (30 atoms, 11 bands, 418 irreducible k-points): 10 s on 4 vCPUs (AMD EPYC).", "Together these used 83 vCPU-minutes."]}}